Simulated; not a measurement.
{"formula": "Cm3ReN6", "space_group": "Cmc2_1", "property": "relaxed structure and formation energy", "method": {"name": "r²SCAN", "program": "dft", "known_error": "On compounds of Pa to Cm in our tests, with or without rVV10, it missed over 50 measured formation enthalpies by 0.07 to 0.08 eV per atom and 147 volumes by 2.2% on average."}, "notes": ["DFT took every step of the relaxation. No distortion of lower symmetry was looked for, except any that an order of spins or orbitals brings, so the crystal may be unstable against one.", "The values with spin–orbit coupling rest on a further run, with no atom moved and the spins started along c. All the others leave it out. With Pa to Cm we haven't tested the coupling's effect on the formation energy against measurement, and it can differ much between functionals and between programs.", "The hull is built from a list of measured and predicted phases of these elements, in the same method. Most of those were relaxed by a learned potential and then loosely by DFT, which in a few left the potential's cell as it was.", "In our tests the cohesive energies of 22 transition metals missed by 0.4 eV per atom on average, and a compound carries its elements' errors in proportion.", "In our tests the cohesive energies of Th to Cm missed by up to 1 eV per atom.", "The density takes Cm's mass number as 247.", "The states at the Fermi level are averaged over about 0.1 eV.", "A label such as Cm1 counts that element's sites, in the structure's order.", "Our list of phases has no other structure of this formula, so none was compared.", "Nearly all the compounds of Cm from which the hull is built are copies of like elements' compounds, so a missing competing phase is likelier than usual.", "Curium has no stable isotope, so this crystal is radioactive.", "r²SCAN can give a metal moments that are too large, or that the real one lacks, and can choose the wrong order."], "structure": {"cell": {"a": 9.218, "b": 11.774, "c": 5.521}, "sites": [["Cm", "4a", 0, 0.1015, 0], ["Cm", "8b", 0.1974, 0.3981, 0.0275], ["Re", "4a", 0, 0.305, 0.5746], ["N", "4a", 0, 0.2922, 0.2452], ["N", "4a", 0, 0.45, 0.684], ["N", "8b", 0.1537, 0.2401, 0.7244], ["N", "8b", 0.1562, 0.012, 0.2655]], "relaxed_in": "r²SCAN", "before_relaxation": {"source": "a guess, made by putting other elements into another crystal's structure, with its cell estimated from like compounds, by learned potentials and a fit to DFT's volumes", "space_group": "Cmc2_1", "cell": {"a": 9.172, "b": 11.697, "c": 5.581}, "sites": [["Cm", "4a", 0, 0.1006, 0], ["Cm", "8b", 0.1989, 0.399, 0.0251], ["Re", "4a", 0, 0.3042, 0.5734], ["N", "4a", 0, 0.2889, 0.2419], ["N", "4a", 0, 0.4523, 0.6881], ["N", "8b", 0.1548, 0.2373, 0.7319], ["N", "8b", 0.1597, 0.012, 0.2648]]}}, "values": {"formation_energy_eV_per_atom": -1.004, "energy_above_hull_meV_per_atom": 28, "cohesive_energy_eV_per_atom": 5.77, "band_gap_eV": 0.0, "states_at_fermi_level_per_eV_per_atom": 0.34, "unenhanced_sommerfeld_coefficient_mJ_per_K2_per_mol_of_atoms": 0.8, "density_g_per_cm3": 11.21, "volume_Å3_per_atom": 14.98, "magnetic_order": "ferromagnetic", "kind_of_order_is_decided_in_this_method": true, "net_moment_μB_per_formula_unit": 19.0, "formation_energy_with_spin_orbit_eV_per_atom": -1.012, "band_gap_with_spin_orbit_eV": 0.0, "states_at_fermi_level_with_spin_orbit_per_eV_per_atom": 0.39, "dimensions_of_bonding": 3, "is_polar": true, "nearest_neighbours_Å": {"Re–N": 1.81, "Cm–N": 2.24}, "neighbours": {"Cm1": "7 N at 2.31 to 2.64 Å", "Cm2": "7 N at 2.24 to 2.70 Å and 1 Re at 3.28 Å", "Re": "4 N (3 at 1.81 and 1 at 1.83 Å) and 3 Cm (2 at 3.28 and 1 at 3.36 Å) [ReN₄ tetrahedron, angles 103 to 115°]", "N1 and N3": "1 Re at 1.81 to 1.83 Å and 3 Cm at 2.39 to 2.64 Å", "N2": "1 Re at 1.81 Å and 4 Cm (2 at 2.69 and 2 at 2.70 Å)", "N4": "4 Cm (1 at 2.24, 2 at 2.31 and 1 at 2.35 Å)"}, "shortest_distances_of_other_pairs_Å": {"Cm–Cm": 3.64}, "lowest_mixture_of_other_formulas": [{"formula": "CmReN3", "space_group": "Pnma", "share_of_atoms": 0.5, "formation_energy_eV_per_atom": -0.802, "structure_is_by_analogy": true}, {"formula": "CmN", "space_group": "Fm-3m", "share_of_atoms": 0.4, "formation_energy_eV_per_atom": -1.573, "structure_is_by_analogy": true}, {"formula": "N2", "space_group": "Pa-3", "share_of_atoms": 0.1, "formation_energy_eV_per_atom": -0.016, "structure_is_from": "the Materials Project"}], "energy_above_that_mixture_meV_per_atom": 28}, "notes_on_the_results": {"notes": ["Through its 7 N, Cm1 shares edges with 8 Cm and 1 Re, and corners with 2 Cm and 1 Re. Through its 7 N, Cm2 shares a face with 1 Cm, edges with 5 Cm and 1 Re, and corners with 5 Cm and 3 Re. Through its 4 N, Re shares edges with 3 Cm, and corners with 7 Cm.", "The formation energy is relative to antiferromagnetic distorted double hcp Cm, hcp Re and N₂ molecules.", "The relaxed crystal is itself among the listed phases, one built by analogy with a form of Pu₃ReN₆."]}, "run_times": {"relaxation_and_ground_state": ["r²SCAN single point (20 atoms, 36 k-points, spin-polarised): 1.8 min on 4 vCPUs (Intel Xeon).", "r²SCAN single point, 17 runs (spin-polarised): from 49 s (20 atoms, 180 k-points, light settings) to 4.7 min (40 atoms, 90 k-points, light settings) on 16 vCPUs, summing to 39 min.", "r²SCAN relaxation, 3 runs (spin-polarised): from 4.1 min (20 atoms, 120 k-points, 7 steps) to 12 min (20 atoms, 120 k-points, 9 steps) on 16 vCPUs (Intel Xeon), summing to 24 min.", "r²SCAN single point with band energies, 2 runs (20 atoms, 288 k-points, spin-polarised): 2.2 min (bands at 23 k-points) and 6.3 min (bands at 150 k-points) on 16 vCPUs (Intel Xeon).", "r²SCAN single point with density of states (20 atoms, 64 k-points, 512-point k-mesh for the density of states, spin-polarised): 1.9 min on 16 vCPUs (Intel Xeon).", "r²SCAN+SOC single point with density of states (20 atoms, 64 k-points, 512-point k-mesh for the density of states): 13 min on 16 vCPUs (Intel Xeon).", "Together these used 23 vCPU-hours."]}}